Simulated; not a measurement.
{"formula": "CaZn2", "space_group": "P6_3/mmc", "property": "dilute substitutional solute", "of": {"solute": "In"}, "method": {"name": "r²SCAN supercell, relaxed in a fixed cell and corrected for its strain", "program": "dft", "known_error": "In pure non-magnetic metals, plain r²SCAN missed 22 measured heats of solution by 0.13 eV on average and up to 0.5, 32 changes of volume by 0.6 Å³ and up to 3.8, with transition metals' the worst, and 18 bindings with a vacancy by 0.07 eV and up to 0.2, and all three heats at saturation were 0.3 to 0.7 eV too high; no compound was checked."}, "notes": ["One atom of In took the place of one of Zn or Ca in a supercell of 48 atoms that repeats every 10.4 Å, and the atoms were relaxed in the fixed cell. Each of three unlike sites was calculated.", "An element's sites are numbered in the order in which the structure lists them.", "The remaining notes are on the crystal's structure and ground state.", "A real form can lie above another if it is made at high pressure or temperature. DFT can also misrank two forms, as r²SCAN puts rutile above anatase, and hcp Co above bcc."], "caution": "The crystal's structure or ground state is in some doubt; see the notes after the results.", "values": {"replaces": "Zn", "site": ["Zn", "2a", 0, 0, 0], "heat_of_solution_from_its_element_eV": -0.7, "chemical_potential_of_the_replaced_atom_for_that_heat_from_its_element_eV": -0.34, "heat_of_solution_at_saturation_eV": 0.18, "change_of_volume_Å3_per_solute_atom": 10.5}, "structure": {"cell": {"a": 5.534, "c": 8.808}, "sites": [["Ca", "4f", "1/3", "2/3", 0.0577], ["Zn", "2a", 0, 0, 0], ["Zn", "6h", 0.8351, 0.6702, 0.25]], "relaxed_in": "r²SCAN", "starting_structure": "a calculated one from the Materials Project"}, "ground_state": {"method": "r²SCAN", "program": "dft", "energy_above_hull_meV_per_atom": 21, "magnetic_order": "none"}, "notes_on_the_results": {"notes": ["Its heat of solution on Zn1 is −0.70 eV, counted from tetragonal In (space group I4/mmm), so dissolving it gives off heat. That is for the growth of the host that favours the solute most, with a chemical potential, counted from the element at 0 K, of −0.34 eV for Zn, in equilibrium with solid Ca₂Zn₃ from Alexandria. The heat would be −0.60 eV on Zn2 and −0.06 eV on Ca, in the growth that favours each. So those differences needn't be site preferences. The In prefers the site of Zn1 to that of Ca by 0.87 eV where the host is grown poorest in Zn, and the site of Zn1 to that of Ca by 0.53 eV where it is poorest in Ca. At saturation the heat on Zn1 is 0.18 eV, with chemical potentials, counted from the elements at 0 K, of −0.77 eV for In and −0.23 eV for Zn, in equilibrium with solid Ca₂Zn₃In (structure by analogy). That heat depends on how stable solid Ca₂Zn₃In really is, for which only a predicted structure was used. The higher the heat at saturation, the less dissolves.", "With the In on Zn1, relaxing moves the nearest atoms: 6 Zn by 0.10 Å outwards; 6 Ca by 0.03 Å outwards. The In stays on the site, and as nearest neighbours has 6 Zn at 2.81 Å and 6 Ca at 3.27 Å. By the cell's stress and the host's bulk modulus, each atom of In would swell the crystal by 10.5 Å³, or 54% of a mean atom's volume. For the fixed cell's strain, 0.01 eV has been taken off its energy there. This state has no moments, and no run started with one on the solute.", "On Zn2 the In would change the volume by +10.7 Å³, and has 6 Zn at 2.80 to 2.87 Å and 6 Ca at 3.19 to 3.27 Å. On Ca it would change the volume by −7.2 Å³, and has 12 Zn at 3.17 to 3.26 Å and 4 Ca at 3.27 Å.", "No site between the atoms was calculated. Each cell was relaxed again after the In had been pushed 0.3 Å off its place, so that no symmetry could hold it. That gained no more than 0.02 eV. A lower form may still have been missed. Zero-point motion and the entropy of vibrations are left out.", "The remaining notes are on the crystal's structure and ground state.", "The crystal lies 21 meV per atom above another structure of this formula, one from the Materials Project in space group Imma."]}, "run_times": {"this_property": ["Choice of a supercell: 3 s on 16 vCPUs (AMD EPYC).", "r²SCAN single point, 3 runs (12 atoms, 756 k-points): 38 to 68 s each on 4 vCPUs, summing to 2.9 min.", "r²SCAN single point, 3 runs (48 atoms, 189 k-points): 81 s to 4.3 min each on 16 vCPUs, summing to 7.4 min.", "r²SCAN relaxation in a fixed cell, 9 runs (48 atoms, 16 k-points): from 13 s (3 steps) to 59 s (5 steps) on 16 vCPUs, summing to 5.9 min.", "Together these used 3.8 vCPU-hours.", "Its runs, timed or not, include those on the perfect crystal, but not any shared ones behind its elements' energies and its competing phases."]}}